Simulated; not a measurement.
{"series": "Ions by the loss of H from WH₄₋ₙFₙ, in the gas", "what_changes": "the number of H ligands that F replaces, n", "about": "These values are gathered from the members' own records, and the series may have further members that aren't given here. A pair of members is compared in the methods that have both. The methods disagree on it if two put it in opposite orders, each by more than any stated margin, and it's otherwise too close to tell if one is within that margin. Signs are counted likewise. A percentage is null where the mean size is within the margin. Agreement between methods doesn't show that they're right.", "quantities": [{"quantity": "the threshold at 0 K of dissociative attachment, with the electron on what is lost, in eV", "methods_and_checks": ["A threshold is the least energy that an electron has to bring for the parts at rest, with no barrier or resonance calculated, and a negative one means that the step gives out energy. Single points in PySCF, in a triple-zeta basis with diffuse functions (quadruple zeta for CCSD(T)), on ωB97X-D3(BJ) structures, with a shared spin–orbit shift and, unless the value is vertical, zero-point energy. A member may never have been made. Each ion has the lowest form that any start reached. Other isomers weren't searched for, and may lie lower. Thresholds of attachment aren't checked against measurements."], "members": [{"member": "e⁻ + WH4 → WH3 + H⁻", "ωB97M-V": 2.19, "PBE0-D3(BJ)": 2.24, "r²SCAN-D4": 2.27, "B2GP-PLYP-D3(BJ)": 2.38, "CCSD(T)": 2.18}, {"member": "e⁻ + WH2F2 → WHF2 + H⁻", "note": "The singlet of WH2F2 lies too close to its triplet to be sure of its spin. The doublet of WHF2 lies too close to its quartet to be sure of its spin.", "ωB97M-V": 2.25, "PBE0-D3(BJ)": 2.29, "r²SCAN-D4": 2.33, "B2GP-PLYP-D3(BJ)": 2.42, "CCSD(T)": 2.22}, {"member": "e⁻ + WHF3 → WF3 + H⁻", "note": "The doublet of WF3 lies too close to its quartet to be sure of its spin.", "ωB97M-V": 2.14, "PBE0-D3(BJ)": 2.16, "r²SCAN-D4": 2.18, "B2GP-PLYP-D3(BJ)": 2.3, "CCSD(T)": 2.11}], "agreement": {"margin": 0.05, "all methods": {"on_each_member's_sign": {"agree": 3, "disagree": 0}, "on_each_pair's_order": {"agree": 1, "disagree": 0, "too_close_to_tell": 2}}, "PBE0-D3(BJ) against ωB97M-V": {"on_each_member's_sign": {"agree": 3, "disagree": 0}, "on_each_pair's_order": {"agree": 1, "disagree": 0, "too_close_to_tell": 2}, "mean_difference": 0.0367, "mean_absolute_difference_as_percent_of_the_mean_size": 1.7, "mean_absolute_difference_in_changes_between_members_as_percent_of_their_mean_size": 27.3}, "r²SCAN-D4 against ωB97M-V": {"on_each_member's_sign": {"agree": 3, "disagree": 0}, "on_each_pair's_order": {"agree": 2, "disagree": 0, "too_close_to_tell": 1}, "mean_difference": 0.0667, "mean_absolute_difference_as_percent_of_the_mean_size": 3.0, "mean_absolute_difference_in_changes_between_members_as_percent_of_their_mean_size": 36.4}, "B2GP-PLYP-D3(BJ) against ωB97M-V": {"on_each_member's_sign": {"agree": 3, "disagree": 0}, "on_each_pair's_order": {"agree": 1, "disagree": 0, "too_close_to_tell": 2}, "mean_difference": 0.173, "mean_absolute_difference_as_percent_of_the_mean_size": 7.9, "mean_absolute_difference_in_changes_between_members_as_percent_of_their_mean_size": 27.3}, "CCSD(T) against ωB97M-V": {"on_each_member's_sign": {"agree": 3, "disagree": 0}, "on_each_pair's_order": {"agree": 1, "disagree": 0, "too_close_to_tell": 2}, "mean_difference": -0.0233, "mean_absolute_difference_as_percent_of_the_mean_size": 1.1, "mean_absolute_difference_in_changes_between_members_as_percent_of_their_mean_size": 18.2}}}, {"quantity": "the threshold at 0 K of dissociative ionisation, in eV", "methods_and_checks": ["A threshold is the least energy that an electron has to bring for the parts at rest, with no barrier or resonance calculated, and a negative one means that the step gives out energy. Single points in PySCF, in a triple-zeta basis with diffuse functions (quadruple zeta for CCSD(T)), on ωB97X-D3(BJ) structures, with a shared spin–orbit shift and, unless the value is vertical, zero-point energy. A member may never have been made. Each ion has the lowest form that any start reached. Other isomers weren't searched for, and may lie lower. The check that follows covers only the members that are marked as within it. On 16 measured thresholds of dissociative ionisation (of halomethanes, three hydrides and three carbonyls), ωB97M-V is off by a mean of 0.25 eV (2.1%), which passes the limit of 3% that was set beforehand, as do its trends."], "members": [{"member": "e⁻ + WH4 → WH3⁺ (rearranged) + H + 2 e⁻", "note": "WH3⁺ has 1 new H–H contact at a bonding distance (0.81 Å). So this value isn't comparable with an intact ion's. The triplet of WH3⁺ lies too close to its quintet to be sure of its spin.", "ωB97M-V": 11.57, "PBE0-D3(BJ)": 11.4, "r²SCAN-D4": 11.63, "B2GP-PLYP-D3(BJ)": 11.44, "CCSD(T)": 11.4}, {"member": "e⁻ + WH2F2 → WHF2⁺ + H + 2 e⁻", "note": "The singlet of WH2F2 lies too close to its triplet to be sure of its spin.", "ωB97M-V": 11.22, "PBE0-D3(BJ)": 11.1, "r²SCAN-D4": 11.13, "B2GP-PLYP-D3(BJ)": 11.07, "CCSD(T)": 11.13}, {"member": "e⁻ + WHF3 → WF3⁺ + H + 2 e⁻", "note": "The methods disagree on the spin of WF3⁺: the triplet is lower in PBE0-D3(BJ) and B2GP-PLYP-D3(BJ), by up to 0.09 eV. The relaxed WF3⁺ is taken as the singlet in every method. In ωB97M-V, WF3⁺ is a mixture of spins (⟨S²⟩ is 0.47, against 0.00 for a pure singlet), and no energy is corrected for that.", "ωB97M-V": 11.28, "PBE0-D3(BJ)": 11.27, "r²SCAN-D4": 11.13, "B2GP-PLYP-D3(BJ)": 11.23, "CCSD(T)": 11.34}], "agreement": {"margin": 0.05, "all methods": {"on_each_member's_sign": {"agree": 3, "disagree": 0}, "on_each_pair's_order": {"agree": 2, "disagree": 0, "too_close_to_tell": 1}}, "PBE0-D3(BJ) against ωB97M-V": {"on_each_member's_sign": {"agree": 3, "disagree": 0}, "on_each_pair's_order": {"agree": 3, "disagree": 0}, "mean_difference": -0.1, "mean_absolute_difference_as_percent_of_the_mean_size": 0.9, "mean_absolute_difference_in_changes_between_members_as_percent_of_their_mean_size": 45.7}, "r²SCAN-D4 against ωB97M-V": {"on_each_member's_sign": {"agree": 3, "disagree": 0}, "on_each_pair's_order": {"agree": 2, "disagree": 0, "too_close_to_tell": 1}, "mean_difference": -0.06, "mean_absolute_difference_as_percent_of_the_mean_size": 0.9, "mean_absolute_difference_in_changes_between_members_as_percent_of_their_mean_size": 60.0}, "B2GP-PLYP-D3(BJ) against ωB97M-V": {"on_each_member's_sign": {"agree": 3, "disagree": 0}, "on_each_pair's_order": {"agree": 3, "disagree": 0}, "mean_difference": -0.11, "mean_absolute_difference_as_percent_of_the_mean_size": 1.0, "mean_absolute_difference_in_changes_between_members_as_percent_of_their_mean_size": 28.6}, "CCSD(T) against ωB97M-V": {"on_each_member's_sign": {"agree": 3, "disagree": 0}, "on_each_pair's_order": {"agree": 3, "disagree": 0}, "mean_difference": -0.0667, "mean_absolute_difference_as_percent_of_the_mean_size": 0.9, "mean_absolute_difference_in_changes_between_members_as_percent_of_their_mean_size": 65.7}}}, {"quantity": "the threshold at 0 K of dissociative attachment, with the electron on what remains, in eV", "methods_and_checks": ["A threshold is the least energy that an electron has to bring for the parts at rest, with no barrier or resonance calculated, and a negative one means that the step gives out energy. Single points in PySCF, in a triple-zeta basis with diffuse functions (quadruple zeta for CCSD(T)), on ωB97X-D3(BJ) structures, with a shared spin–orbit shift and, unless the value is vertical, zero-point energy. A member may never have been made. Each ion has the lowest form that any start reached. Other isomers weren't searched for, and may lie lower. Thresholds of attachment aren't checked against measurements."], "members": [{"member": "e⁻ + WH4 → WH3⁻ + H", "ωB97M-V": 2.08, "PBE0-D3(BJ)": 1.93, "r²SCAN-D4": 2.1, "B2GP-PLYP-D3(BJ)": 2.1, "CCSD(T)": 1.96}, {"member": "e⁻ + WH2F2 → WHF2⁻ + H", "note": "The singlet of WH2F2 lies too close to its triplet to be sure of its spin. The singlet of WHF2⁻ lies too close to its triplet to be sure of its spin.", "ωB97M-V": 1.82, "PBE0-D3(BJ)": 1.86, "r²SCAN-D4": 1.96, "B2GP-PLYP-D3(BJ)": 1.76, "CCSD(T)": 1.71}, {"member": "e⁻ + WHF3 → WF3⁻ + H", "ωB97M-V": 1.65, "PBE0-D3(BJ)": 1.66, "r²SCAN-D4": 1.75, "B2GP-PLYP-D3(BJ)": 1.55, "CCSD(T)": 1.52}], "agreement": {"margin": 0.05, "all methods": {"on_each_member's_sign": {"agree": 3, "disagree": 0}, "on_each_pair's_order": {"agree": 3, "disagree": 0}}, "PBE0-D3(BJ) against ωB97M-V": {"on_each_member's_sign": {"agree": 3, "disagree": 0}, "on_each_pair's_order": {"agree": 3, "disagree": 0}, "mean_difference": -0.0333, "mean_absolute_difference_as_percent_of_the_mean_size": 3.6, "mean_absolute_difference_in_changes_between_members_as_percent_of_their_mean_size": 44.2}, "r²SCAN-D4 against ωB97M-V": {"on_each_member's_sign": {"agree": 3, "disagree": 0}, "on_each_pair's_order": {"agree": 3, "disagree": 0}, "mean_difference": 0.0867, "mean_absolute_difference_as_percent_of_the_mean_size": 4.7, "mean_absolute_difference_in_changes_between_members_as_percent_of_their_mean_size": 27.9}, "B2GP-PLYP-D3(BJ) against ωB97M-V": {"on_each_member's_sign": {"agree": 3, "disagree": 0}, "on_each_pair's_order": {"agree": 3, "disagree": 0}, "mean_difference": -0.0467, "mean_absolute_difference_as_percent_of_the_mean_size": 3.2, "mean_absolute_difference_in_changes_between_members_as_percent_of_their_mean_size": 27.9}, "CCSD(T) against ωB97M-V": {"on_each_member's_sign": {"agree": 3, "disagree": 0}, "on_each_pair's_order": {"agree": 3, "disagree": 0}, "mean_difference": -0.12, "mean_absolute_difference_as_percent_of_the_mean_size": 6.5, "mean_absolute_difference_in_changes_between_members_as_percent_of_their_mean_size": 4.7}}}]}